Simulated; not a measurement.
{"formula": "TiSi2", "space_group": "Cmcm", "property": "plasma frequency and Fermi velocity", "method": {"name": "r²SCAN", "program": "The DFT code and BoltzTraP2 26.3.1", "known_error": "In our tests on 28 metals, its plasma frequencies missed the measured ones by 13% in the median and were mostly too high, most of all in the magnets Fe and FeSn, at 1.7 and 2.6 times the measured."}, "notes": ["BoltzTraP2 interpolated the bands from 2660 irreducible k-points. The sums over the Fermi surface are at 300 K, without spin–orbit coupling. The plasma frequency is Drude's, unscreened. All electrons are taken to have one mean free path λ, which isn't calculated. Correlations that make electrons heavier are left out."], "structure": {"cell": {"a": 3.526, "b": 13.509, "c": 3.567}, "sites": [["Ti", "4c", 0, 0.1032, 0.25], ["Si", "4c", 0, 0.4417, 0.25], ["Si", "4c", 0, 0.7504, 0.25]], "relaxed_in": "r²SCAN", "starting_structure": "a calculated one from the Materials Project"}, "values": {"plasma_frequency_eV": 3.28, "rms_fermi_velocity_1e5_m_per_s": 4.83, "resistivity_times_mean_free_path_1e-16_ohm_m2": 23.0, "lowest_plasma_frequency_eV": 2.3, "highest_plasma_frequency_eV": 3.77, "resistivity_times_mean_free_path_along_best_axis_1e-16_ohm_m2": 18.2, "resistivity_times_mean_free_path_along_worst_axis_1e-16_ohm_m2": 41.5}, "measured": ["Measured on TiSi2 (Fddd): plasma energy 4.2 eV (optical).", "Measured on TiSi2 (Fddd): plasma energy 4.2 eV (Drude fit to optical constants)."], "ground_state": {"method": "r²SCAN", "program": "dft", "energy_above_hull_meV_per_atom": 0, "magnetic_order": "none"}, "notes_on_the_results": {"notes": ["The plasma frequency is 3.77 eV along c, 3.58 along a and 2.30 along b, with a root mean square of 3.28.", "The resistivity times λ is 18.2 × 10⁻¹⁶ Ω m² along c, 19.4 along a and 41.5 along b, with a harmonic mean of 23.0."]}, "run_times": {"this_property": ["r²SCAN single point with band energies, 4 runs (6 atoms, 540 k-points): from 6 s to 13 s (both of those: bands at 320 k-points) on 4 vCPUs (AMD EPYC), summing to 35 s.", "r²SCAN single point with band energies, 3 runs (6 atoms, 540 k-points): from 5 s (bands at 384 k-points) to 13 s (bands at 2,660 k-points) on 16 vCPUs (AMD EPYC), summing to 23 s.", "BoltzTraP2, band interpolation and Boltzmann transport, 4 runs (6 atoms, 4 bands): from 5 s (170 irreducible k-points) to 36 s (2,660 irreducible k-points) on 4 vCPUs, summing to 52 s.", "Together these used 12 vCPU-minutes."]}}